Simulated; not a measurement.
{"formula": "CrSnF5", "space_group": "Immm", "property": "relaxed structure and formation energy", "method": {"name": "r²SCAN+U (U = 1 eV on Cr)", "program": "dft", "known_error": "On oxides and halides with a U in our tests, it missed measured formation enthalpies by 0.03 eV per atom and volumes by 1% on average. Its competing phases and elements may have used any of our builds. Put on one zero, their energies agreed within 0.13 meV per atom in nine of ten, but about one magnetic run in fifty ended in another state."}, "notes": ["A learned potential took the relaxation's first steps, and DFT finished it. No distortion of lower symmetry was looked for, except any that an order of spins or orbitals brings, so the crystal may be unstable against one.", "The values with spin–orbit coupling rest on a further run, with no atom moved and the spins started along c. All the others leave it out.", "The hull is built from a list of measured and predicted phases of these elements, in the same method. Most of those were relaxed by a learned potential and then loosely by DFT, which in a few left the potential's cell as it was.", "The energies of the metals with a U, and of O₂, F₂ and Cl₂, each have a shift that is fitted to measured formation enthalpies.", "In our tests on fluorides of Cr and Co, the method favoured the metal's higher valence by about 0.2 eV per metal atom, which bears on the energy above the hull.", "A label such as F1 counts that element's sites, in the structure's order.", "The formation energy is relative to Cr's fitted energy, grey Sn and F₂'s fitted energy.", "Our list of phases has no other structure of this formula, so none was compared.", "Its gap is called direct or indirect in the zone of the magnetic cell, which is twice as large as the crystal's primitive cell and folds its bands.", "In our tests on five chlorides and bromides, the gap in r²SCAN with a U was up to 1.5 eV too narrow. We have tested no fluoride, whose gap may be several eV too narrow.", "r²SCAN+U can choose the wrong magnetic order, or give one to a crystal that really has none."], "values": {"formation_energy_eV_per_atom": -2.702, "energy_above_hull_meV_per_atom": 75, "band_gap_eV": 2.61, "gap_is_direct": false, "least_direct_gap_eV": 2.69, "density_g_per_cm3": 3.98, "volume_Å3_per_atom": 15.85, "magnetic_order": "antiferromagnetic", "kind_of_order_is_decided_in_this_method": true, "net_moment_μB_per_formula_unit": 0.0, "formation_energy_with_spin_orbit_eV_per_atom": -2.696, "band_gap_with_spin_orbit_eV": 2.6, "dimensions_of_bonding": 3, "is_polar": false, "nearest_neighbours_Å": {"Cr–F": 1.89, "Sn–F": 2.29}, "neighbours": {"Cr": "6 F (2 at 1.89, 2 at 1.93 and 2 at 1.94 Å) [CrF₆ octahedron]", "Sn": "6 F (2 at 2.29 and 4 at 2.45 Å) [SnF₆ octahedron, angles 75 to 105°]", "F1": "2 Cr at 1.94 Å (180° apart)", "F2": "1 Cr at 1.93 Å and 2 Sn at 2.45 Å", "F3": "1 Cr at 1.89 Å and 1 Sn at 2.29 Å (Cr–F–Sn 180°)"}, "shortest_distances_of_other_pairs_Å": {"Cr–Cr": 3.89, "Sn–Sn": 3.89, "Cr–Sn": 3.93}, "lowest_mixture_of_other_formulas": [{"formula": "CrF3", "space_group": "R-3c", "share_of_atoms": 0.571, "formation_energy_eV_per_atom": -3.044, "structure_is_from": "the Materials Project"}, {"formula": "SnF2", "space_group": "Pbcn", "share_of_atoms": 0.429, "formation_energy_eV_per_atom": -2.42, "structure_is_from": "our own calculations"}], "energy_above_that_mixture_meV_per_atom": 75}, "structure": {"cell": {"a": 3.887, "b": 6.832, "c": 8.357}, "sites": [["Cr", "2a", 0, 0, 0], ["Sn", "2c", 0.5, 0.5, 0], ["F", "2b", 0, 0.5, 0.5], ["F", "4g", 0, 0.2818, 0], ["F", "4i", 0, 0, 0.2263]], "relaxed_in": "r²SCAN+U (U = 1 eV on Cr)", "before_relaxation": {"source": "a calculated one from the Alexandria database", "space_group": "Immm", "cell": {"a": 3.957, "b": 6.934, "c": 8.462}, "sites": [["Cr", "2a", 0, 0, 0], ["Sn", "2c", 0.5, 0.5, 0], ["F", "2b", 0, 0.5, 0.5], ["F", "4g", 0, 0.2834, 0], ["F", "4i", 0, 0, 0.2277]]}}, "notes_on_the_results": {"notes": ["Through its 6 F, Cr shares corners with 2 Cr (Cr–F–Cr 180°) and 6 Sn. Through its 6 F, Sn shares edges with 2 Sn, and corners with 6 Cr.", "The SnF₂ in the mixture lies 4 meV per atom below a measured form, which is in space group C2/c (COD 1523455).", "Occupations of the d shells' natural orbitals, out of 1 for each spin, with U = 1 eV on Cr: Cr, majority 0.97 × 3, 0.27, 0.22 and minority 0.21, 0.18, 0.09 × 2, 0.08."]}, "run_times": {"relaxation_and_ground_state": ["The learned potential PET-OMat, first guess at the structure, which DFT may not use (7 atoms): 9 s on 4 vCPUs (AMD EPYC).", "r²SCAN+U single point, 8 runs (spin-polarised): from 7 s (7 atoms, 96 k-points, light settings) to 12 s (14 atoms, 48 k-points, light settings) on 4 vCPUs (AMD EPYC), summing to 78 s.", "r²SCAN+U relaxation (7 atoms, 96 k-points, spin-polarised, 6 steps): 18 s on 4 vCPUs (AMD EPYC).", "r²SCAN+U relaxation, 2 runs (spin-polarised): 8 s (7 atoms, 360 k-points, 2 steps) and 15 s (14 atoms, 180 k-points, 4 steps) on 16 vCPUs (AMD EPYC).", "r²SCAN+U single point (7 atoms, 96 k-points, light settings): 9 s on 4 vCPUs (AMD EPYC).", "r²SCAN+U single point with band energies, 2 runs (14 atoms, 180 k-points, spin-polarised): 13 s (bands at 43 k-points) and 18 s (bands at 108 k-points) on 16 vCPUs (AMD EPYC).", "r²SCAN+U single point with band energies (14 atoms, 32 k-points, bands at 11 k-points, spin-polarised): 13 s on 4 vCPUs (AMD EPYC).", "r²SCAN+U+SOC single point with band energies (14 atoms, 32 k-points, bands at 11 k-points): 14 s on 16 vCPUs (AMD EPYC).", "Together these used 27 vCPU-minutes."]}}